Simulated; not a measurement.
{"formula": "Bi2SnO5", "space_group": "Pnma", "property": "refractive index and optical absorption", "method": {"name": "r²SCAN by independent particles, moved to HSE06's gap, without excitons, local fields, phonons or spin–orbit coupling", "program": "dft", "known_error": "In our tests on 54 crystals with direct gaps over 1.2 eV, it missed the refractive index measured below the gap by 3% on average, while Abbe numbers were about a quarter too high, and absorption near the edge was often only half the measured."}, "notes": ["If p, d or f levels of Bi form a band edge, spin–orbit coupling mixes them, which can brighten a weak or forbidden transition, though not one that parity forbids, and can shrink the spread between polarisations.", "The onsets share the error of HSE06's gap. In our tests on 56 compounds of Tl, Pb or Bi, HSE06 without spin–orbit coupling missed the measured gap by 0.5 eV on average, and was usually too wide.", "The remaining notes are on the crystal's structure and ground state.", "The gap in r²SCAN is typically 20 to 30% too narrow, by our tests.", "With spin–orbit coupling a gap in r²SCAN is usually too narrow, so it needn't be nearer the real one than the gap without."], "caution": "Some of these results are doubtful; see the notes after them.", "structure": {"cell": {"a": 8.05, "b": 3.823, "c": 15.898}, "sites": [["Bi", "4c", 0.1333, 0.25, 0.079], ["Bi", "4c", 0.1758, 0.25, 0.7461], ["Sn", "4c", 0.0968, 0.25, 0.4261], ["O", "4c", 0.226, 0.25, 0.3159], ["O", "4c", 0.308, 0.25, 0.4972], ["O", "4c", 0.3749, 0.25, 0.1429], ["O", "4c", 0.3989, 0.25, 0.6717], ["O", "4c", 0.4351, 0.25, 0.9577]], "relaxed_in": "r²SCAN", "starting_structure": "a calculated one from the Alexandria database"}, "values": {"refractive_index_at_long_wavelengths": 2.27, "electronic_permittivity": 5.15, "refractive_index_at_589_nm": 2.37, "refractive_index_at_589_nm_by_polarisation": {"along a": 2.29, "along b": 2.48, "along c": 2.32}, "birefringence_at_long_wavelengths": 0.159, "birefringence_at_589_nm": 0.182, "abbe_number": 17, "onset_of_direct_absorption_at_1_per_μm_eV": 3.32, "onset_above_band_gap_eV": 0.77, "onset_of_direct_absorption_at_10_per_μm_eV": 4.17, "direct_absorption_at_589_nm_per_μm": 0, "efficiency_of_an_ideal_solar_cell_0.5_μm_thick_by_direct_absorption_percent": 1.6}, "ground_state": {"method": "r²SCAN", "program": "dft", "energy_above_hull_meV_per_atom": 87, "magnetic_order": "none"}, "notes_on_the_results": {"notes": ["Every transition is moved up by 0.74 eV, which makes the least direct gap 3.10 eV, as in HSE06. The band gap in HSE06 is 2.55 eV, and without phonons nothing is absorbed between the two.", "The transition across r²SCAN's least direct gap, at Γ, is forbidden or nearly so: its Kane energy 2|p|²/m is under 0.01 eV. The first transition at that point whose mean Kane energy is 1 eV or more lies 1.19 eV higher.", "Some polarisation reaches 1 per μm at 3.30 eV, and at 3.40 eV all of them do, a spread of 0.11 eV. By axis, it is first reached at 3.30 eV along a, 3.33 eV along b and 3.40 eV along c.", "Up to 10 eV, the mean ε₂, smoothed, has peaks of 8.2 at 5.8 eV and 5.4 at 8.4 eV.", "Sunlight (AM1.5G) offers 5.6 mA/cm² above the band gap of 2.55 eV, of which a film 500 nm thick on a mirror, with no reflection at its front, absorbs 0.8 by direct transitions. With only the radiative loss of a perfect absorber with that gap, a film's efficiency would be 1.6%. With so indirect a gap a real film also absorbs with a phonon's help, as silicon does, and could be far more efficient.", "Spin–orbit coupling, which is left out, narrows the least direct gap by 0.26 eV, and may move the onsets by as much.", "The remaining notes are on the crystal's structure and ground state.", "The ground state's band edges weren't searched for again with spin–orbit coupling, so its gap with that may be too wide."]}, "run_times": {"this_property": ["HSE06 single point with band energies (32 atoms, 24 k-points, bands at 6 k-points): 51 s on 32 vCPUs (AMD EPYC).", "r²SCAN single point with independent-particle optics, 2 runs (32 atoms, 36 k-points): 48 s (1 k-point for the optics, 47 empty bands) and 21 min (102 empty bands) on 4 vCPUs (AMD EPYC).", "Together these used 1.9 vCPU-hours."]}}